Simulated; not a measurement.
{"series": "A molecule parts over two of the surface's atoms (the etchant: HF; the proton's relay: HF; the cation's halogens: F₃; the atoms to which its halves are drawn: a cation and O)", "what_changes": "the surface and its site", "about": "These values are gathered from the members' own records, and the series may have further members that aren't given here. A pair of members is compared in the methods that have both. The methods disagree on it if two put it in opposite orders, each by more than any stated margin, and it's otherwise too close to tell if one is within that margin. Signs are counted likewise. A percentage is null where the mean size is within the margin. Agreement between methods doesn't show that they're right.", "quantities": [{"quantity": "the barrier from the lowest earlier minimum on the surface to the saddle, in eV", "methods_and_checks": ["Plane-wave PAW DFT on slabs in VASP 6.6.1, with no zero-point terms. A learned potential proposed the structures, r²SCAN+rVV10 converged them, and any other method is a single point on those. This sort of step hasn't been checked against measurements. Where 17 saddles from the same search were set against experiments, mostly for small molecules on silicon and metals, r²SCAN+rVV10's energy from the gas was off by 0.38 eV on average (70% of their mean size), and too low in 16. These checks, and any counts of repeated searches, are from calculations in our DFT code, another code. The quickest 26 of 28 steps that were searched afresh in both codes had the same sort of outcome, though in one a search found only a part of the path. Their r²SCAN+rVV10 barriers and other energies differed by a mean 0.018 eV (under 2%), and by at most 0.05 eV but for two reaction energies (0.13 and 0.28 eV), whose searches probably found different products. The other 2 weren't compared. RPBE has no dispersion term, so can put a state that dispersion binds, as it does a large adsorbed molecule, far too high. The methods' agreement is therefore also counted without it."], "members": [{"member": "fluorinated bixbyite In₂O₃(111), with 10.1 F per nm²; site 2, In and O", "note": "Its own record lists a doubt. Its path also pulls a cation from its site. Its path starts after some of the surface's atoms have changed their bonds, whose barrier wasn't calculated.", "r²SCAN+rVV10": 1.22, "HSE06-D3(BJ)": 1.25, "rev-vdW-DF2": 1.09, "RPBE": 0.73}, {"member": "fluorinated bixbyite Y₂O₃(111), with 9.3 F per nm²; site 1, Y and O", "note": "Its own record lists a doubt.", "r²SCAN+rVV10": 0.88, "HSE06-D3(BJ)": 0.98, "rev-vdW-DF2": 0.97, "RPBE": 1.23}, {"member": "fluorinated β-Ga₂O₃(010), with 2.9 terminal F and 8.7 bridging F per nm²; site 1, Ga and O", "note": "Its own record lists a doubt.", "r²SCAN+rVV10": 0.95, "HSE06-D3(BJ)": 0.9, "rev-vdW-DF2": 0.83, "RPBE": 0.7}], "agreement": {"margin": 0.03, "all methods but RPBE": {"on_each_member's_sign": {"agree": 3, "disagree": 0}, "on_each_pair's_order": {"agree": 2, "disagree": 1}}, "all methods": {"on_each_member's_sign": {"agree": 3, "disagree": 0}, "on_each_pair's_order": {"agree": 0, "disagree": 2, "too_close_to_tell": 1}}, "HSE06-D3(BJ) against r²SCAN+rVV10": {"on_each_member's_sign": {"agree": 3, "disagree": 0}, "on_each_pair's_order": {"agree": 2, "disagree": 1}, "mean_difference": 0.0267, "mean_absolute_difference_as_percent_of_the_mean_size": 5.9, "mean_absolute_difference_in_changes_between_members_as_percent_of_their_mean_size": 44.1}, "rev-vdW-DF2 against r²SCAN+rVV10": {"on_each_member's_sign": {"agree": 3, "disagree": 0}, "on_each_pair's_order": {"agree": 2, "disagree": 1}, "mean_difference": -0.0533, "mean_absolute_difference_as_percent_of_the_mean_size": 11.1, "mean_absolute_difference_in_changes_between_members_as_percent_of_their_mean_size": 64.7}, "RPBE against r²SCAN+rVV10": {"on_each_member's_sign": {"agree": 3, "disagree": 0}, "on_each_pair's_order": {"agree": 0, "disagree": 2, "too_close_to_tell": 1}, "mean_difference": -0.13, "mean_absolute_difference_as_percent_of_the_mean_size": 35.7, "mean_absolute_difference_in_changes_between_members_as_percent_of_their_mean_size": 247.1}}}, {"quantity": "the largest rise on the whole way from the reactants to the products, any desorption included, in eV", "methods_and_checks": ["Plane-wave PAW DFT on slabs in VASP 6.6.1, with no zero-point terms. A learned potential proposed the structures, r²SCAN+rVV10 converged them, and any other method is a single point on those. This sort of step hasn't been checked against measurements. Where 17 saddles from the same search were set against experiments, mostly for small molecules on silicon and metals, r²SCAN+rVV10's energy from the gas was off by 0.38 eV on average (70% of their mean size), and too low in 16. These checks, and any counts of repeated searches, are from calculations in our DFT code, another code. The quickest 26 of 28 steps that were searched afresh in both codes had the same sort of outcome, though in one a search found only a part of the path. Their r²SCAN+rVV10 barriers and other energies differed by a mean 0.018 eV (under 2%), and by at most 0.05 eV but for two reaction energies (0.13 and 0.28 eV), whose searches probably found different products. The other 2 weren't compared. RPBE has no dispersion term, so can put a state that dispersion binds, as it does a large adsorbed molecule, far too high. The methods' agreement is therefore also counted without it."], "members": [{"member": "fluorinated bixbyite In₂O₃(111), with 10.1 F per nm²; site 2, In and O", "note": "Its own record lists a doubt. Its path also pulls a cation from its site. Its path starts after some of the surface's atoms have changed their bonds, whose barrier wasn't calculated. It includes the relay's own desorption.", "r²SCAN+rVV10": 1.29, "HSE06-D3(BJ)": 1.25, "rev-vdW-DF2": 1.16, "RPBE": 0.73}, {"member": "fluorinated bixbyite Y₂O₃(111), with 9.3 F per nm²; site 1, Y and O", "note": "Its own record lists a doubt. It includes the relay's own desorption. In r²SCAN+rVV10 its surface after the step lies 1.44 eV above the lowest product found, so a better way to the gas may need up to that much less.", "r²SCAN+rVV10": 1.46, "HSE06-D3(BJ)": 1.47, "rev-vdW-DF2": 1.51, "RPBE": 1.56}, {"member": "fluorinated β-Ga₂O₃(010), with 2.9 terminal F and 8.7 bridging F per nm²; site 1, Ga and O", "note": "Its own record lists a doubt. It includes the relay's own desorption.", "r²SCAN+rVV10": 1.41, "HSE06-D3(BJ)": 1.14, "rev-vdW-DF2": 1.2, "RPBE": 0.7}], "agreement": {"margin": 0.03, "all methods but RPBE": {"on_each_member's_sign": {"agree": 3, "disagree": 0}, "on_each_pair's_order": {"agree": 2, "disagree": 1}}, "all methods": {"on_each_member's_sign": {"agree": 3, "disagree": 0}, "on_each_pair's_order": {"agree": 2, "disagree": 1}}, "HSE06-D3(BJ) against r²SCAN+rVV10": {"on_each_member's_sign": {"agree": 3, "disagree": 0}, "on_each_pair's_order": {"agree": 2, "disagree": 1}, "mean_difference": -0.1, "mean_absolute_difference_as_percent_of_the_mean_size": 7.7, "mean_absolute_difference_in_changes_between_members_as_percent_of_their_mean_size": 164.7}, "rev-vdW-DF2 against r²SCAN+rVV10": {"on_each_member's_sign": {"agree": 3, "disagree": 0}, "on_each_pair's_order": {"agree": 3, "disagree": 0}, "mean_difference": -0.0967, "mean_absolute_difference_as_percent_of_the_mean_size": 9.4, "mean_absolute_difference_in_changes_between_members_as_percent_of_their_mean_size": 152.9}, "RPBE against r²SCAN+rVV10": {"on_each_member's_sign": {"agree": 3, "disagree": 0}, "on_each_pair's_order": {"agree": 2, "disagree": 0, "too_close_to_tell": 1}, "mean_difference": -0.39, "mean_absolute_difference_as_percent_of_the_mean_size": 32.9, "mean_absolute_difference_in_changes_between_members_as_percent_of_their_mean_size": 476.5}}}, {"quantity": "the saddle's energy from the gas, in eV", "methods_and_checks": ["Plane-wave PAW DFT on slabs in VASP 6.6.1, with no zero-point terms. A learned potential proposed the structures, r²SCAN+rVV10 converged them, and any other method is a single point on those. This sort of step hasn't been checked against measurements. Where 17 saddles from the same search were set against experiments, mostly for small molecules on silicon and metals, r²SCAN+rVV10's energy from the gas was off by 0.38 eV on average (70% of their mean size), and too low in 16. These checks, and any counts of repeated searches, are from calculations in our DFT code, another code. The quickest 26 of 28 steps that were searched afresh in both codes had the same sort of outcome, though in one a search found only a part of the path. Their r²SCAN+rVV10 barriers and other energies differed by a mean 0.018 eV (under 2%), and by at most 0.05 eV but for two reaction energies (0.13 and 0.28 eV), whose searches probably found different products. The other 2 weren't compared. RPBE has no dispersion term, so can put a state that dispersion binds, as it does a large adsorbed molecule, far too high. The methods' agreement is therefore also counted without it."], "members": [{"member": "fluorinated bixbyite In₂O₃(111), with 10.1 F per nm²; site 2, In and O", "note": "Its own record lists a doubt. Its path also pulls a cation from its site. Its path starts after some of the surface's atoms have changed their bonds, whose barrier wasn't calculated.", "r²SCAN+rVV10": -0.39, "HSE06-D3(BJ)": -0.01, "rev-vdW-DF2": -0.22, "RPBE": 0.26}, {"member": "fluorinated bixbyite Y₂O₃(111), with 9.3 F per nm²; site 1, Y and O", "note": "Its own record lists a doubt.", "r²SCAN+rVV10": -0.63, "HSE06-D3(BJ)": -0.36, "rev-vdW-DF2": -0.37, "RPBE": 0.41}, {"member": "fluorinated β-Ga₂O₃(010), with 2.9 terminal F and 8.7 bridging F per nm²; site 1, Ga and O", "note": "Its own record lists a doubt.", "r²SCAN+rVV10": -1.42, "HSE06-D3(BJ)": -1.04, "rev-vdW-DF2": -1.1, "RPBE": -0.24}], "agreement": {"margin": 0.03, "all methods but RPBE": {"on_each_member's_sign": {"agree": 2, "disagree": 0, "too_close_to_tell": 1}, "on_each_pair's_order": {"agree": 3, "disagree": 0}}, "all methods": {"on_each_member's_sign": {"agree": 1, "disagree": 2}, "on_each_pair's_order": {"agree": 2, "disagree": 1}}, "HSE06-D3(BJ) against r²SCAN+rVV10": {"on_each_member's_sign": {"agree": 2, "disagree": 0, "too_close_to_tell": 1}, "on_each_pair's_order": {"agree": 3, "disagree": 0}, "mean_difference": 0.343, "mean_absolute_difference_as_percent_of_the_mean_size": 42.2, "mean_absolute_difference_in_changes_between_members_as_percent_of_their_mean_size": 10.7}, "rev-vdW-DF2 against r²SCAN+rVV10": {"on_each_member's_sign": {"agree": 3, "disagree": 0}, "on_each_pair's_order": {"agree": 3, "disagree": 0}, "mean_difference": 0.25, "mean_absolute_difference_as_percent_of_the_mean_size": 30.7, "mean_absolute_difference_in_changes_between_members_as_percent_of_their_mean_size": 14.6}, "RPBE against r²SCAN+rVV10": {"on_each_member's_sign": {"agree": 1, "disagree": 2}, "on_each_pair's_order": {"agree": 2, "disagree": 1}, "mean_difference": 0.957, "mean_absolute_difference_as_percent_of_the_mean_size": 117.6, "mean_absolute_difference_in_changes_between_members_as_percent_of_their_mean_size": 51.5}}}, {"quantity": "the adsorption energy, in eV", "methods_and_checks": ["Plane-wave PAW DFT on slabs in VASP 6.6.1, with no zero-point terms. A learned potential proposed the structures, r²SCAN+rVV10 converged them, and any other method is a single point on those. This sort of step hasn't been checked against measurements. Where 17 saddles from the same search were set against experiments, mostly for small molecules on silicon and metals, r²SCAN+rVV10's energy from the gas was off by 0.38 eV on average (70% of their mean size), and too low in 16. These checks, and any counts of repeated searches, are from calculations in our DFT code, another code. The quickest 26 of 28 steps that were searched afresh in both codes had the same sort of outcome, though in one a search found only a part of the path. Their r²SCAN+rVV10 barriers and other energies differed by a mean 0.018 eV (under 2%), and by at most 0.05 eV but for two reaction energies (0.13 and 0.28 eV), whose searches probably found different products. The other 2 weren't compared. RPBE has no dispersion term, so can put a state that dispersion binds, as it does a large adsorbed molecule, far too high. The methods' agreement is therefore also counted without it."], "members": [{"member": "fluorinated bixbyite In₂O₃(111), with 10.1 F per nm²; site 2, In and O", "note": "Its own record lists a doubt. Its path also pulls a cation from its site. Its path starts after some of the surface's atoms have changed their bonds, whose barrier wasn't calculated.", "r²SCAN+rVV10": -1.61, "HSE06-D3(BJ)": -1.25, "rev-vdW-DF2": -1.3, "RPBE": -0.47}, {"member": "fluorinated bixbyite Y₂O₃(111), with 9.3 F per nm²; site 1, Y and O", "note": "Its own record lists a doubt.", "r²SCAN+rVV10": -1.52, "HSE06-D3(BJ)": -1.34, "rev-vdW-DF2": -1.34, "RPBE": -0.82}, {"member": "fluorinated β-Ga₂O₃(010), with 2.9 terminal F and 8.7 bridging F per nm²; site 1, Ga and O", "note": "Its own record lists a doubt.", "r²SCAN+rVV10": -2.37, "HSE06-D3(BJ)": -1.94, "rev-vdW-DF2": -1.93, "RPBE": -0.94}], "agreement": {"margin": 0.03, "all methods but RPBE": {"on_each_member's_sign": {"agree": 3, "disagree": 0}, "on_each_pair's_order": {"agree": 2, "disagree": 1}}, "all methods": {"on_each_member's_sign": {"agree": 3, "disagree": 0}, "on_each_pair's_order": {"agree": 2, "disagree": 1}}, "HSE06-D3(BJ) against r²SCAN+rVV10": {"on_each_member's_sign": {"agree": 3, "disagree": 0}, "on_each_pair's_order": {"agree": 2, "disagree": 1}, "mean_difference": 0.323, "mean_absolute_difference_as_percent_of_the_mean_size": 17.6, "mean_absolute_difference_in_changes_between_members_as_percent_of_their_mean_size": 29.4}, "rev-vdW-DF2 against r²SCAN+rVV10": {"on_each_member's_sign": {"agree": 3, "disagree": 0}, "on_each_pair's_order": {"agree": 2, "disagree": 1}, "mean_difference": 0.31, "mean_absolute_difference_as_percent_of_the_mean_size": 16.9, "mean_absolute_difference_in_changes_between_members_as_percent_of_their_mean_size": 30.6}, "RPBE against r²SCAN+rVV10": {"on_each_member's_sign": {"agree": 3, "disagree": 0}, "on_each_pair's_order": {"agree": 2, "disagree": 1}, "mean_difference": 1.09, "mean_absolute_difference_as_percent_of_the_mean_size": 59.5, "mean_absolute_difference_in_changes_between_members_as_percent_of_their_mean_size": 85.9}}}, {"quantity": "the reaction energy, in eV", "methods_and_checks": ["Plane-wave PAW DFT on slabs in VASP 6.6.1, with no zero-point terms. A learned potential proposed the structures, r²SCAN+rVV10 converged them, and any other method is a single point on those. This sort of step hasn't been checked against measurements. Where 17 saddles from the same search were set against experiments, mostly for small molecules on silicon and metals, r²SCAN+rVV10's energy from the gas was off by 0.38 eV on average (70% of their mean size), and too low in 16. These checks, and any counts of repeated searches, are from calculations in our DFT code, another code. The quickest 26 of 28 steps that were searched afresh in both codes had the same sort of outcome, though in one a search found only a part of the path. Their r²SCAN+rVV10 barriers and other energies differed by a mean 0.018 eV (under 2%), and by at most 0.05 eV but for two reaction energies (0.13 and 0.28 eV), whose searches probably found different products. The other 2 weren't compared. RPBE has no dispersion term, so can put a state that dispersion binds, as it does a large adsorbed molecule, far too high. The methods' agreement is therefore also counted without it."], "members": [{"member": "fluorinated bixbyite In₂O₃(111), with 10.1 F per nm²; site 2, In and O", "note": "Its own record lists a doubt. Its path also pulls a cation from its site. Its path starts after some of the surface's atoms have changed their bonds, whose barrier wasn't calculated.", "r²SCAN+rVV10": -0.32, "HSE06-D3(BJ)": -0.26, "rev-vdW-DF2": -0.14, "RPBE": 0.05}, {"member": "fluorinated bixbyite Y₂O₃(111), with 9.3 F per nm²; site 1, Y and O", "note": "Its own record lists a doubt. It's to the lowest product found, which is at another bond or site than the path. The path's own is -0.05 eV in r²SCAN+rVV10. ", "r²SCAN+rVV10": -1.49, "HSE06-D3(BJ)": -1.39, "rev-vdW-DF2": -1.29, "RPBE": -0.91}, {"member": "fluorinated β-Ga₂O₃(010), with 2.9 terminal F and 8.7 bridging F per nm²; site 1, Ga and O", "note": "Its own record lists a doubt.", "r²SCAN+rVV10": -0.96, "HSE06-D3(BJ)": -0.8, "rev-vdW-DF2": -0.73, "RPBE": -0.31}], "agreement": {"margin": 0.03, "all methods but RPBE": {"on_each_member's_sign": {"agree": 3, "disagree": 0}, "on_each_pair's_order": {"agree": 3, "disagree": 0}}, "all methods": {"on_each_member's_sign": {"agree": 2, "disagree": 1}, "on_each_pair's_order": {"agree": 3, "disagree": 0}}, "HSE06-D3(BJ) against r²SCAN+rVV10": {"on_each_member's_sign": {"agree": 3, "disagree": 0}, "on_each_pair's_order": {"agree": 3, "disagree": 0}, "mean_difference": 0.107, "mean_absolute_difference_as_percent_of_the_mean_size": 11.6, "mean_absolute_difference_in_changes_between_members_as_percent_of_their_mean_size": 8.5}, "rev-vdW-DF2 against r²SCAN+rVV10": {"on_each_member's_sign": {"agree": 3, "disagree": 0}, "on_each_pair's_order": {"agree": 3, "disagree": 0}, "mean_difference": 0.203, "mean_absolute_difference_as_percent_of_the_mean_size": 22.0, "mean_absolute_difference_in_changes_between_members_as_percent_of_their_mean_size": 4.3}, "RPBE against r²SCAN+rVV10": {"on_each_member's_sign": {"agree": 2, "disagree": 1}, "on_each_pair's_order": {"agree": 3, "disagree": 0}, "mean_difference": 0.533, "mean_absolute_difference_as_percent_of_the_mean_size": 57.8, "mean_absolute_difference_in_changes_between_members_as_percent_of_their_mean_size": 23.9}}}]}